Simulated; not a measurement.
{"formula": "YFeO3", "space_group": "Pnma", "property": "relaxed structure and ground state", "method": {"name": "r²SCANh", "program": "dft", "in_general": "The crystal is relaxed with density functional theory in a plane-wave PAW code, using r²SCANh, a hybrid of r²SCAN with a tenth of exact exchange, with spin. DFT starts from a learned potential's guess (PET-MAD or PET-OMat) where that lies near the starting structure, and from the starting structure too where the guess goes far. A few collinear magnetic orders are tried wherever a moment survives, and the relaxation keeps the starting symmetry unless such an order lowers it. All this is at 0 K, for perfectly ordered crystals, without zero-point energy, spin–orbit coupling, a Hubbard U or long-range dispersion forces. Here r²SCAN relaxes each crystal first and searches its magnetic orders. r²SCANh then relaxes it again on a coarser k-mesh, and its energy is corrected to the usual mesh by the change that r²SCAN shows between the two. That leaves an error of about 2 meV per atom in an insulator, and up to 20 in a metal. Where both functionals give a crystal no moments and a gap of over 0.15 eV, and r²SCAN shows that the coarser mesh displaces its structure, that is corrected in the same way."}, "structure": {"cell": {"a": 5.585, "b": 7.591, "c": 5.266}, "sites": [["Y", "4c", 0.0691, 0.25, 0.4812], ["Fe", "4a", 0, 0, 0], ["O", "4c", 0.4601, 0.25, 0.6113], ["O", "8d", 0.1957, 0.5572, 0.6931]], "relaxed_in": "r²SCANh", "starting_structure": "a measured one from the Crystallography Open Database", "before_relaxation": {"space_group": "Pnma", "cell": {"a": 5.588, "b": 7.595, "c": 5.274}, "sites": [["Y", "4c", 0.0685, 0.25, 0.4821], ["Fe", "4a", 0, 0, 0], ["O", "4c", 0.4603, 0.25, 0.6104], ["O", "8d", 0.1954, 0.5567, 0.6922]]}}, "values": {"volume_Å3_per_atom": 11.16, "density_g_per_cm3": 5.73, "formation_energy_eV_per_atom": -2.902, "band_gap_eV": 3.07, "least_direct_gap_eV": 3.07, "magnetic_order": "antiferromagnetic", "net_spin_moment_μB_per_formula_unit": 0.0, "largest_atomic_spin_moment_μB": 3.93}, "measured": ["Measured at an unlisted temperature: a = 5.588 Å, b = 7.595 Å and c = 5.274 Å (Acta Crystallographica B, 1995; COD 2101386). The relaxed volume is 0.3% smaller. In the measured cell, the relaxed fractional coordinates put every atom within 0.01 Å of its measured place."], "notes_on_the_results": {"notes": ["Relaxed YFeO₃: space group Pnma, 20 atoms in the primitive cell, 11.16 Å³ per atom, 5.73 g/cm³", "Neighbours: Y has 8 O at 2.23 to 2.68 Å [1 more O at 3.18 Å]. Fe has 6 O (4 at 2.00 and 2 at 2.03 Å) [FeO₆ octahedron]. O1 has 2 Fe at 2.00 Å (143° apart) and 2 Y at 2.23 and 2.29 Å. O2 has 2 Fe at 2.00 and 2.03 Å (145° apart) and 3 Y (1 at 2.27, 1 at 2.48 and 1 at 2.68 Å). The shortest Y–Fe distance is 3.07 Å, Y–Y 3.71 Å and Fe–Fe 3.80 Å.", "Formation energy: −2.902 eV per atom, from hcp Y (space group P6_3/mmc, ferromagnetic in the lowest state that our search found in r²SCANh, unlike the real metal; the moments lower it by about 75 meV per atom), ferromagnetic bcc Fe (space group Im-3m) and O₂ molecules.", "Magnetism: antiferromagnetic, with no net moment. Spins are opposed in all of the Fe–Fe pairs at 3.80 Å and in all at 3.84 Å. The spins form alternating (110) layers, 2.2 Å apart. The pairs that O bridges at over 140° are Fe–O–Fe at 3.80 Å (143°) and 3.84 Å (145°), all opposed. The moments within atomic spheres, whose radii are about 0.4 of each atom's shortest bond and so grow with it, are Fe ±3.93 μB. r²SCAN searched the magnetic orders from 18 collinear starts, and its best with opposed spins was then relaxed in r²SCANh, as were parallel spins. In r²SCANh it lies 215 meV per Fe below them. In r²SCAN itself, the best order with opposed spins lies 279 meV per Fe below parallel spins.", "r²SCAN had relaxed the crystal to 11.21 Å³ per atom.", "Band gap (r²SCANh): 3.07 eV, direct, at the zone-boundary point k = (0, 0.5, 0.5). On this structure r²SCAN's gap is 1.66 eV, and direct. Here k is in the reciprocal axes of the conventional cell."]}, "run_times": {"this_calculation": ["r²SCAN single point, 7 runs (20 atoms): from 6 s (72 k-points, light settings) to 44 s (64 k-points, spin-polarised, light settings) on 4 vCPUs, summing to 2.4 min.", "r²SCAN single point, 21 runs (spin-polarised): from 9 s (20 atoms, 72 k-points, light settings) to 48 s (40 atoms, 36 k-points, light settings) on 16 vCPUs, summing to 7.3 min.", "r²SCAN relaxation, 2 runs (20 atoms, spin-polarised): 42 s (36 k-points, 8 steps) and 63 s (90 k-points, 7 steps) on 16 vCPUs (AMD EPYC).", "r²SCANh single point, 4 runs (20 atoms, 24 k-points, spin-polarised): 55 s to 2.5 min each on 16 vCPUs (AMD EPYC), summing to 6.2 min.", "PBEsol+U single point, 2 runs (20 atoms, 18 k-points, spin-polarised): 7 s each on 4 vCPUs (AMD EPYC).", "r²SCANh relaxation, 2 runs (20 atoms, 24 k-points, spin-polarised): 4.7 min (6 steps) and 6.5 min (4 steps) on 16 vCPUs (AMD EPYC).", "r²SCAN single point with band energies, 2 runs (20 atoms, 180 k-points, spin-polarised): 18 s (bands at 20 k-points) and 57 s (bands at 101 k-points) on 16 vCPUs.", "r²SCANh single point with band energies (20 atoms, 32 k-points, bands at 1 k-point, spin-polarised): 86 s on 16 vCPUs (AMD EPYC).", "Together these used 7.9 vCPU-hours."]}}